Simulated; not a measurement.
{"formula": "Cu3FeS4", "space_group": "I-42m", "property": "surface energy and work function", "of": {"face": "(1 0 1)", "terminations": ["Cu, with S at 0.60 Å, Cu at 1.16 Å, S at 1.75 Å and Fe at 2.33 Å beneath it as cut", "S, with Cu at 0.57 Å, S at 1.16 Å and Fe at 1.73 Å beneath it as cut"]}, "method": {"name": "r²SCAN on a slab", "program": "dft", "known_error": "In our r²SCAN tests on four faces of Fe and Ni, work functions were 0.25 to 1.0 eV too low, and Fe's mean surface energy matched measurement; other magnets' are untested."}, "notes": ["The slab was started in the crystal's magnetic order, and no other was tried at the face.", "The surface stress is rough: in our test on one face of a metal, it went from 0.8 to 1.9 N/m with the mesh and the thickness.", "The moments are sizes, for each element's outermost atoms, however deep those lie. Each is within a sphere whose radius is about 0.4 of its atom's shortest bond, so a change in that bond at the face changes the value by that alone.", "The cut breaks 13.2 Cu–S (2.26 Å) bonds per nm², for the two new faces together.", "The slab's two sides differ, so its energy and stress are their means, and any pair of numbers is in the order of the terminations.", "The slab is bare and stoichiometric. A learned potential (PET-OMat) chose its cut and starting positions, from which r²SCAN relaxed it, with its middle held. A reconstruction may have been missed, and no other thickness was tried.", "The remaining notes are on the crystal's structure and ground state.", "Without a U, r²SCAN can turn an insulating sulfide or selenide with moments into a metal, as r²SCAN did GaV₄S₈ in our tests, though most such metals had no gap in HSE06 either.", "r²SCAN can give a metal moments that are too large, or that the real one lacks, and can choose the wrong order."], "caution": "Some of these results are doubtful; see the notes after them.", "values": {"mean_surface_energy_J_per_m2": 0.63, "work_function_eV": [5.69, 6.06], "mean_tensile_surface_stress_averaged_over_directions_N_per_m": 0.0, "outer_atoms_move_out_from_slab_middle_A": [{"Cu": -1.17}, {"S": -0.07}], "moment_within_spheres_of_topmost_atoms_μB": [{"Fe": 3.26}, {"Fe": 2.99}], "their_moment_within_spheres_in_the_crystal_μB": [{"Fe": 3.27}, {"Fe": 3.27}]}, "structure": {"cell": {"a": 5.216, "c": 10.363}, "sites": [["Cu", "2a", 0, 0, 0], ["Cu", "4d", 0, 0.5, 0.25], ["Fe", "2b", 0, 0, 0.5], ["S", "8i", 0.2477, 0.2477, 0.3758]], "relaxed_in": "r²SCAN", "starting_structure": "a calculated one from the Materials Project", "slab": {"atoms": 24, "thickness_A": 14.0, "surface_cell": {"a": 5.22, "b": 6.36, "gamma": 114.2}}}, "ground_state": {"method": "r²SCAN", "program": "dft", "energy_above_hull_meV_per_atom": 5, "magnetic_order": "ferromagnetic"}, "notes_on_the_results": {"notes": ["Relaxing moves Cu atoms by up to 1.2 Å, so the values are of a face that has rearranged, and may no longer end as it was cut.", "Another cut of this face gives 0.63 J/m²."]}, "run_times": {"this_property": ["The learned potential PET-OMat, first guess at the structure, which DFT may not use (8 atoms): 7 s on 4 vCPUs (Intel Xeon).", "The learned potential PET-OMat, screening and relaxations of candidate slabs, 3 runs (at most 96 atoms): from 35 s (1 face) to 6.1 min (13 faces) on 16 vCPUs (AMD EPYC), summing to 7.5 min.", "r²SCAN relaxation in a fixed cell, 5 runs (spin-polarised, cell with vacuum): from 25 s (16 atoms, 49 k-points, 4 steps) to 6.5 min (48 atoms, 28 k-points, 5 steps) on 16 vCPUs (AMD EPYC), summing to 17 min.", "r²SCAN single point, 10 runs (spin-polarised): from 26 s (16 atoms, 121 k-points, cell with vacuum) to 9.2 min (64 atoms, 36 k-points, cell with vacuum) on 16 vCPUs (AMD EPYC), summing to 31 min.", "Together these used 15 vCPU-hours.", "These runs were for 5 cuts of its faces together."]}}